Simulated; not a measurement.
{"formula": "LaTiTaO6", "space_group": "Pna2_1", "property": "spin–orbit splittings at the band edges", "method": {"name": "r²SCAN with spin–orbit coupling", "program": "dft", "known_error": "In our tests on 11 semiconductors with no atom heavier than tellurium, r²SCAN's split-off energies were typically 5% under the measured ones (in Carrier and Wei, arXiv:cond-mat/0403409), while its gaps are usually too narrow, and its spin splittings have had only one test against measurement (Sakano et al., arXiv:1205.3005)."}, "notes": ["The bands, and so the gap, were made self-consistent with spin–orbit coupling, with no atom moved.", "Coordinates of k are in the reciprocal axes of the conventional cell.", "The remaining notes are on the crystal's structure and ground state.", "In a wide-gap oxide of Ti, V, Nb, Ta, Mo or W, the gap in r²SCAN is typically 0 to 15% below the measured edge of absorption, by our tests."], "values": {"r²SCAN_gap_without_the_coupling_eV": 3.45, "r²SCAN_gap_with_the_coupling_eV": 3.45, "valence_top_at": "near k = (0, 0.17, 0)", "conduction_bottom_at": "Γ", "valence_spin_splitting_meV": 1, "conduction_spin_splitting_meV": 0, "conduction_spin_splitting_coefficient_α_eV_Å": "under 0.05"}, "structure": {"cell": {"a": 10.974, "b": 5.46, "c": 7.556}, "sites": [["La", "4a", 0.0412, 0.0425, 0], ["Ti", "4a", 0.1424, 0.535, 0.256], ["Ta", "4a", 0.1456, 0.5374, 0.7448], ["O", "4a", 0.025, 0.2751, 0.2842], ["O", "4a", 0.0279, 0.2705, 0.7136], ["O", "4a", 0.1248, 0.6475, 0.4974], ["O", "4a", 0.1439, 0.4601, 0.0003], ["O", "4a", 0.2087, 0.8663, 0.1955], ["O", "4a", 0.2133, 0.8694, 0.8024]], "relaxed_in": "r²SCAN", "starting_structure": "a calculated one from the Materials Project"}, "ground_state": {"method": "r²SCAN", "program": "dft", "energy_above_hull_meV_per_atom": 0, "magnetic_order": "none"}, "notes_on_the_results": {"notes": ["Without the coupling, neither edge is a threefold level that lies clear of the other bands, so no split-off energy is given.", "Spins at the valence edge: the band's two branches lie 1.4 meV apart. The edge lies 0.192 Å⁻¹ from Γ, where time reversal makes them meet, and 20 meV higher than the band there. That is more than the splitting, so the edge has been moved by something else, and no linear coefficient describes it.", "Spins at the conduction edge: the band's two branches lie within 1 meV of each other. Near Γ they have no splitting that is linear in k, or one with a coefficient under 0.05 eV Å. The fit gives about 0.048, which is too small to be resolved here."]}, "run_times": {"this_property": ["r²SCAN+SOC single point with band energies (36 atoms, 24 k-points, with a search for the band edges over many further k-points): 3.7 min on 16 vCPUs (AMD EPYC)."]}}